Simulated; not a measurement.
{"formula": "Ba2PuSbO6", "space_group": "I4/m", "property": "band gap", "method": {"name": "HSE06, without phonons or spin–orbit coupling", "program": "dft", "known_error": "We have no test on such magnets, and in our tests on four magnetic dioxides of actinides HSE06 missed the measured gap by 0.3 eV on average."}, "notes": ["Spin–orbit coupling, which is left out, splits a partly filled f shell, and may change this gap markedly.", "The remaining notes are on the crystal's structure and ground state.", "A partly filled 5f shell has several states in r²SCAN, and a calculation can end in one that is up to 0.1 eV per atom above the lowest, with another gap and another ranking of the magnetic orders. An order of the 5f electrons can distort a crystal far more here than it really does: in our tests it strained a cubic one by 3.5%.", "r²SCAN puts the filled 5f levels of plutonium too high and the empty ones too low, so the real gap may be much wider than r²SCAN's, as it was by 1.5 to 2 eV in our tests of three dioxides.", "r²SCAN can choose the wrong magnetic order, or give one to a crystal that really has none."], "caution": "The crystal's structure or ground state is in some doubt; see the notes after the results.", "structure": {"cell": {"a": 6.036, "c": 8.636}, "sites": [["Ba", "4d", 0, 0.5, 0.25], ["Pu", "2a", 0, 0, 0], ["Sb", "2b", 0, 0, 0.5], ["O", "4e", 0, 0, 0.2684], ["O", "8h", 0.2319, 0.3048, 0]], "relaxed_in": "r²SCAN", "starting_structure": "a calculated one from the Open Quantum Materials Database"}, "values": {"band_gap_eV": 2.68, "gap_type": "direct", "valence_top_at": "Γ", "conduction_bottom_at": "Γ", "least_direct_gap_eV": 2.68, "band_gap_with_spin_orbit_eV": null}, "ground_state": {"method": "r²SCAN", "program": "dft", "energy_above_hull_meV_per_atom": 19, "band_gap_eV": 1.07, "band_gap_with_spin_orbit_eV": 0.89, "magnetic_order": "ferromagnetic", "kind_of_order_is_decided_in_this_method": false}, "notes_on_the_results": {"notes": ["Both edges belong to the majority spin.", "HSE06 with spin–orbit coupling isn't set up here for magnets. The change that the coupling makes in r²SCAN would leave a gap of 2.50 eV, but what it does to this partly filled shell there needn't hold in HSE06.", "The remaining notes are on the crystal's structure and ground state.", "The crystal's relaxation began in space group C2/m with 10 atoms in the primitive cell, and ended within 0.03 Å of the higher symmetry of space group I4/m.", "The ground state's moments on plutonium are the spins alone, without the orbital moments that spin–orbit coupling brings. The real moments on plutonium, and their order, may be quite different, or they may vanish.", "The magnetic order is undecided, since an order that lay near or below parallel spins in rougher runs has no final run on this structure."]}, "run_times": {"this_property": ["HSE06 single point with band energies, 2 runs (10 atoms, 48 k-points, bands at 6 k-points, spin-polarised): 1.9 to 4.9 min each on 16 vCPUs.", "PBEsol+U single point, 2 runs (10 atoms, 3×3×3 k-mesh, spin-polarised): 11 to 16 s each on 4 vCPUs (Intel Xeon).", "PBEsol+U search for the lowest filling of the orbitals (10 atoms, 3×3×3 k-mesh, spin-polarised, light settings): 32 s on 4 vCPUs (Intel Xeon).", "Together these used 1.9 vCPU-hours."]}}